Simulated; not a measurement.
{"formula": "ZrMn2Si2", "space_group": "I4/mmm", "property": "relaxed structure and formation energy", "method": {"name": "r²SCAN", "program": "dft", "known_error": "On magnetic metals in our tests, it missed measured formation enthalpies by 0.08 eV per atom and volumes by 2% on average. Its competing phases and elements may have used one too. Put on one zero, their energies agreed within 0.13 meV per atom in nine of ten, but about one magnetic run in fifty ended in another state."}, "notes": ["A learned potential took the relaxation's first steps, and DFT finished it. No distortion of lower symmetry was looked for, except any that an order of spins or orbitals brings, so the crystal may be unstable against one.", "The hull is built from a list of measured and predicted phases of these elements, in the same method. Most of those were relaxed by a learned potential and then loosely by DFT, which in a few left the potential's cell as it was.", "In our tests the cohesive energies of 22 transition metals missed by 0.4 eV per atom on average, and a compound carries its elements' errors in proportion.", "The states at the Fermi level are averaged over about 0.1 eV.", "The formation energy is relative to ω-Zr (lower in r²SCAN than its usual form), antiferromagnetic δ-Mn (lower in r²SCAN than its usual form) and diamond Si.", "Our list of phases has no other structure of this formula, so none was compared.", "r²SCAN can give a metal moments that are too large, or that the real one lacks, and can choose the wrong order."], "values": {"formation_energy_eV_per_atom": -0.619, "energy_above_hull_meV_per_atom": 0, "cohesive_energy_eV_per_atom": 4.92, "band_gap_eV": 0.0, "states_at_fermi_level_per_eV_per_atom": 0.41, "unenhanced_sommerfeld_coefficient_mJ_per_K2_per_mol_of_atoms": 0.98, "density_g_per_cm3": 5.9, "volume_Å3_per_atom": 14.48, "magnetic_order": "ferromagnetic", "kind_of_order_is_decided_in_this_method": true, "net_moment_μB_per_formula_unit": 4.45, "dimensions_of_bonding": 3, "is_polar": false, "nearest_neighbours_Å": {"Si–Si": 2.33, "Mn–Si": 2.36, "Zr–Si": 2.88}, "neighbours": {"Zr": "8 Si at 2.88 Å, 8 Mn at 3.21 Å and 4 Zr at 3.72 Å", "Mn": "4 Si at 2.36 Å, 4 Mn at 2.63 Å and 4 Zr at 3.21 Å [distorted cuboctahedron]", "Si": "1 Si at 2.33 Å, 4 Mn at 2.36 Å and 4 Zr at 2.88 Å"}, "lowest_mixture_of_other_formulas": [{"formula": "Mn5Si3", "space_group": "P6_3/mcm", "share_of_atoms": 0.533, "formation_energy_eV_per_atom": -0.378, "structure_is_from": "the Materials Project"}, {"formula": "ZrSi", "space_group": "Cmcm", "share_of_atoms": 0.267, "formation_energy_eV_per_atom": -0.98, "structure_is_from": "the Materials Project"}, {"formula": "ZrMnSi", "space_group": "Pnma", "share_of_atoms": 0.2, "formation_energy_eV_per_atom": -0.768, "structure_is_from": "the Materials Project"}], "energy_above_that_mixture_meV_per_atom": -2}, "structure": {"cell": {"a": 3.725, "c": 10.435}, "sites": [["Zr", "2a", 0, 0, 0], ["Mn", "4d", 0, 0.5, 0.25], ["Si", "4e", 0, 0, 0.3883]], "relaxed_in": "r²SCAN", "before_relaxation": {"source": "a calculated one from the Open Quantum Materials Database", "space_group": "I4/mmm", "cell": {"a": 3.75, "c": 10.279}, "sites": [["Zr", "2a", 0, 0, 0], ["Mn", "4d", 0, 0.5, 0.25], ["Si", "4e", 0, 0, 0.3861]]}}, "notes_on_the_results": {"notes": ["The relaxed crystal is itself among the listed phases, one built by analogy."]}, "run_times": {"relaxation_and_ground_state": ["The learned potential PET-OMat, first guess at the structure, which DFT may not use (5 atoms): 11 s on 4 vCPUs (AMD EPYC).", "r²SCAN single point, 15 runs: from 6 s (5 atoms, 147 k-points, spin-polarised) to 22 s (5 atoms, 1,568 k-points, spin-polarised) on 4 vCPUs (AMD EPYC), summing to 3.2 min.", "r²SCAN single point, 7 runs (spin-polarised): from 9 s (10 atoms, 400 k-points, light settings) to 26 s (20 atoms, 392 k-points) on 16 vCPUs (AMD EPYC), summing to 1.8 min.", "r²SCAN relaxation (5 atoms, 512 k-points, spin-polarised, 6 steps): 15 s on 4 vCPUs (AMD EPYC).", "r²SCAN relaxation, 4 runs (spin-polarised): from 10 s (5 atoms, 1,200 k-points, 5 steps) to 23 s (20 atoms, 128 k-points, 5 steps) on 16 vCPUs (AMD EPYC), summing to 68 s.", "r²SCAN single point (10 atoms, 400 k-points, spin-polarised, light settings): 9 s on 16 vCPUs (AMD EPYC).", "r²SCAN single point with band energies (5 atoms, 1,568 k-points, bands at 284 k-points, spin-polarised): 8 s on 16 vCPUs (AMD EPYC).", "Together these used 66 vCPU-minutes."]}}